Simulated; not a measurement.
{"property": "hyperfine couplings of a paramagnetic defect, as ESR and ENDOR would see them", "host": "Hf₀.₅Zr₀.₅O₂ in hafnia's polar orthorhombic form, with Hf and Zr in alternate (001) planes", "formula": "HfZrO4", "defect": "F on a site of O next to Mg on a site of Hf", "symbol": "F_O–Mg_Hf", "charge": 0, "spin_S": "1/2", "lies_on": "site 1 of O's 4 kinds (1 Hf and 2 Zr at a mean 2.11 Å in the crystal)", "method": "Every coupling is calculated by DFT, and not measured, in the plane-wave PAW program VASP 6.6.1 (a patched build), with the tensors as in Szász, Hornos, Marsman and Gali (Phys. Rev. B 88, 075202). Each is under its method's name: the screened hybrid HSE06; DD-PBE0, an unscreened hybrid with a share of 1/ε∞ = 0.205 of exact exchange (with ε∞ from r²SCAN in our DFT code); the meta-GGA r²SCAN; or the GGA PBEsol. With less exact exchange a trapped carrier tends to spread further. The cell has 144 sites, on r²SCAN's lattice from our DFT code, with the Γ point alone, a cutoff of 405 eV and the PAW files F, Hf_sv, Mg_pv, O and Zr_sv_GW. The starting structure and the spin came from an earlier search over sites, shapes and spins, in r²SCAN and HSE06 in our DFT code. HSE06 relaxed it at that spin, aiming at forces under 0.05 eV/Å. Each method was then made self-consistent at that one structure and spin, from HSE06's orbitals. The contact term includes VASP's perturbative term for the core's polarisation at F and O, which VASP finds with a GGA's potential in every method. It leaves out the frozen core's polarisation at Hf, Mg and Zr. No quadrupole coupling is given for Hf, as the field gradient there depends too much on the PAW file or on spin–orbit coupling. The calculation is scalar-relativistic, with no spin–orbit coupling, and so has no g shift and no orbital term. It has no vibrations either. Nuclear spins, moments and abundances are from EasySpin's table, after Stone (IAEA INDC(NDS)-0658 and 0650).", "lab_check": "For nuclei other than transition-metal guests' own, the method passed its check against 73 measured couplings of 45 centres: HSE06's median error in a coupling's size was 7%, with 65 within 30%. DD-PBE0's was 7%, r²SCAN's 10% and PBEsol's 19%. HSE06's median error in 16 measured quadrupole couplings' sizes was 8%, and 58 of 71 centres had the point group of their source's model. Signs weren't checked, and many of the measured values were read from abstracts or from others' tables. Another 8 measured centres have no finished calculation.", "known_error": "In tests in HSE06 on a few centres, the largest coupling of the atom with the most spin changed by up to 7% in a cell twice as large (5 centres, in SiC, AlN, Si₃N₄ and HfO₂), by up to 3% with a higher cutoff and finer grids (9 centres), and by under 1% when relaxed further (10). In the first two of those tests, weaker couplings changed by up to 11% and 6%. All of those were at the Γ point. For five more centres in smaller cells of InGaZnO₄, In₂O₃ and ZnO, three of them at a mean-value point, the higher cutoff and finer grids changed none by over 4%. In narrower gaps the spin reaches further, and the errors are larger: for Se⁺ in Si, in PBEsol, 512 sites on a mesh changed the nearest Si's coupling by about 20%, and a weaker one by over a factor of two. Each PAW file was tested on a few small radicals or free ions, against all-electron X2C in PySCF in the same functional, with the coupling's operator by our own code. Each isotope below has VASP's error in a for the worst test with s-like spin, and for the worst with pure p or d spin, whose a comes from polarisation alone, where there was such a test. Those errors are percentages of the all-electron HSE06 value, and a positive one lies on the side away from zero. With p or d spin, much of r²SCAN's and PBEsol's difference from HSE06 in a is this error in the core's treatment, so b and the atoms' spins compare the functionals more fairly. The field gradients weren't tested in that way. Quadrupole couplings of B, Zn, Ga, Ge and In may be somewhat off. Searching 61 defects again, with three times the random moves, found a lower state at 7 of their 183 stable charges (4%).", "definitions": "Couplings are for H = S·A·I, with the state's whole spin S, and include the sign of the isotope's magnetic moment. The isotropic part a is the contact term. The axial part b is half of the dipolar principal value of largest size, so an axial tensor has a + 2b along its axis and a − b across it. At g = 2, 28.0 MHz splits a line by 1 mT. Vzz is the electric field gradient's principal value of largest size, and η is |Vxx − Vyy|/|Vzz|. In the methods other than HSE06, b and Vzz are from the principal values whose axes lie nearest to HSE06's. An atom's spin is the net spin, in electrons, of all the space that is nearer to it than to any other atom, so a vacancy's is shared among its neighbours. The parts by angular momentum are those within its PAW sphere, which misses much of a diffuse orbital and can take in some of a neighbour's. Places are in Å from the defect's middle. They and the axes are in the Cartesian frame of the primitive cell below. A small v is a vacancy.", "notes": ["In the search this charge was never the lowest, at any Fermi level in the gap, so it would be seen only out of equilibrium, as after light or irradiation.", "A small a of Zr is rough, and wasn't used in finding the point group. The couplings were calculated with VASP's fine grid doubled. "], "structure_in_HSE06": {"in_words": "One Mg lies on a 7-fold site of Hf, with 6 O at 2.09 to 2.34 Å and 1 F at 2.28 Å. One F lies on a 3-fold site of O, with 2 Zr at 2.11 to 2.25 Å, 1 Mg at 2.28 Å and 4 O at 2.54 to 2.73 Å. Those two atoms are 2.28 Å apart.", "atoms_as_element_x_y_z_spin": ["Mg -0.22 -0.59 -0.95 0.00", "F 0.22 0.59 0.95 0.00", "O -1.66 -1.43 0.31 0.00", "O -1.18 1.13 -1.68 0.85", "O 0.83 -1.88 -2.24 0.00", "Zr -0.68 2.37 1.65 0.00", "O 1.01 -1.76 0.36 0.00", "O 1.40 0.62 -1.70 0.05", "Zr 2.09 -0.48 1.62 0.00", "O -1.92 -1.50 -2.28 0.01", "O -2.35 1.30 0.87 0.00", "O 2.83 1.24 0.84 0.00", "O 1.45 0.59 3.39 0.00", "O 0.93 3.22 0.33 0.00", "O -1.18 1.26 3.40 0.00"]}, "spin_on_all_atoms_by_element": {"HSE06": {"F": 0.0, "Hf": -0.01, "Mg": -0.01, "O": 1.03, "Zr": -0.02}, "DD-PBE0": {"F": 0.0, "Hf": -0.01, "Mg": -0.01, "O": 1.03, "Zr": -0.02}, "r²SCAN": {"F": 0.0, "Hf": -0.01, "Mg": -0.01, "O": 1.03, "Zr": -0.02}, "PBEsol": {"F": 0.0, "Hf": -0.01, "Mg": 0.0, "O": 1.03, "Zr": -0.02}}, "isotopes": {"¹⁹F": {"I": "1/2", "γ/2π_MHz/T": 40.078, "natural_abundance_percent": 100.0, "tests_on_radicals": {"with s-like spin": {"all_electron_a_in_HSE06_MHz": 999, "VASP's_error_percent": {"HSE06": -1, "r²SCAN": 7, "PBEsol": 0}}, "with pure p spin": {"all_electron_a_in_HSE06_MHz": 153, "VASP's_error_percent": {"HSE06": 32, "r²SCAN": 205, "PBEsol": 59}}, "VASP's_error_in_b_in_HSE06_percent": 1}}, "²⁵Mg": {"I": "5/2", "γ/2π_MHz/T": -2.608, "Q_barn": 0.199, "natural_abundance_percent": 10.0, "tests_on_radicals": {"with s-like spin": {"all_electron_a_in_HSE06_MHz": -177, "VASP's_error_percent": {"HSE06": 0, "r²SCAN": -6, "PBEsol": 0}}, "VASP's_error_in_b_in_HSE06_percent": 1}}, "¹⁷O": {"I": "5/2", "γ/2π_MHz/T": -5.774, "Q_barn": -0.0256, "natural_abundance_percent": 0.038, "tests_on_radicals": {"with s-like spin": {"all_electron_a_in_HSE06_MHz": -275, "VASP's_error_percent": {"HSE06": 3, "r²SCAN": 15, "PBEsol": 6}}, "with pure p spin": {"all_electron_a_in_HSE06_MHz": -58.8, "VASP's_error_percent": {"HSE06": 5, "r²SCAN": 69, "PBEsol": 19}}, "VASP's_error_in_b_in_HSE06_percent": 2}}, "¹⁷⁷Hf": {"I": "7/2", "γ/2π_MHz/T": 1.728, "Q_barn": 3.37, "natural_abundance_percent": 18.6, "tests_on_radicals": {"with pure d spin": "none", "with s-like spin": {"all_electron_a_in_HSE06_MHz": 511, "VASP's_error_percent": {"HSE06": 10, "r²SCAN": 10, "PBEsol": 12}}, "VASP's_error_in_b_in_HSE06_percent": -7}}, "⁹¹Zr": {"I": "5/2", "γ/2π_MHz/T": -3.975, "Q_barn": -0.176, "natural_abundance_percent": 11.22, "tests_on_radicals": {"with pure d spin": {"all_electron_a_in_HSE06_MHz": 241, "VASP's_error_percent": {"HSE06": 16, "r²SCAN": 58}}, "with s-like spin": {"all_electron_a_in_HSE06_MHz": -255, "VASP's_error_percent": {"HSE06": -12, "r²SCAN": -9, "PBEsol": -10}}, "VASP's_error_in_b_in_HSE06_percent": 0}}}, "about_the_shells": "No symmetry was imposed on the runs. The approximate point group has those of the crystal's operations that keep the nearby atoms within 0.07 Å (0.2 Å in a flexible network, if its bonds match), and the main spins and their couplings within 15%, in HSE06 or on a mesh if one was run. Spins and tensors are averaged over it, since the supercell and its k-point often have less symmetry than the defect. Where they split like nuclei by more than that, the group found is too low. A shell is the nuclei of one element that lie about as far from the defect's middle and whose principal values match within about 5% of the largest, by symmetry or by chance. Its values are their mean, and its place, neighbours and axis are those of one of them. Only the defect's own atoms, those with the most spin and the most strongly coupled are given, and none that lies nearly as close to the defect's image in the next cell. The values are for one frozen structure, whose spin can be gathered on fewer atoms than ESR finds. A real centre that hops or tunnels between like distortions shows their average, and one on another of the host's sites may differ.", "approximate_point_group": "C1", "shells": [{"nucleus": "¹⁹F", "count": 1, "role": "the defect's own", "place_Å": "0.22 0.59 0.95", "from_the_nearest_atom_with_the_most_spin_Å": 3.03, "neighbours": "2 Zr at 2.11 to 2.25 Å and 1 Mg at 2.28 Å", "spin_on_each_atom": {"HSE06": 0.001, "DD-PBE0": 0.001, "r²SCAN": 0.001, "PBEsol": 0.001}, "spin_in_its_sphere_in_HSE06": {"p": 0.001}, "isotropic_a_MHz": {"HSE06": -1.03, "DD-PBE0": -1.36, "r²SCAN": -2.11, "PBEsol": -2.58}, "core's_part_of_a_in_HSE06_MHz": -1.37, "axial_b_MHz": {"HSE06": 4.29, "DD-PBE0": 4.23, "r²SCAN": 4.07, "PBEsol": 3.72}, "principal_values_in_HSE06_MHz": [7.55, -5.35, -5.28], "axis_of_b_in_HSE06": "0.42 -0.25 0.87"}, {"nucleus": "²⁵Mg", "count": 1, "role": "the defect's own", "place_Å": "-0.22 -0.59 -0.95", "from_the_nearest_atom_with_the_most_spin_Å": 2.1, "neighbours": "6 O at 2.09 to 2.34 Å and 1 F at 2.28 Å", "spin_on_each_atom": {"HSE06": -0.005, "DD-PBE0": -0.005, "r²SCAN": -0.005, "PBEsol": -0.004}, "spin_in_its_sphere_in_HSE06": {"s": -0.001, "p": -0.001}, "isotropic_a_MHz": {"HSE06": 2.9, "DD-PBE0": 2.86, "r²SCAN": 2.85, "PBEsol": 2.78}, "axial_b_MHz": {"HSE06": -0.24, "DD-PBE0": -0.24, "r²SCAN": -0.17, "PBEsol": -0.16}, "principal_values_in_HSE06_MHz": [3.15, 3.13, 2.42], "axis_of_b_in_HSE06": "-0.44 0.83 -0.34", "quadrupole_coupling_eQVzz/h_MHz": {"HSE06": 8.71, "DD-PBE0": 8.68, "r²SCAN": 8.94, "PBEsol": 8.52}, "η_in_HSE06": 0.21}, {"nucleus": "¹⁷O", "count": 1, "role": "the one with the most spin in HSE06", "place_Å": "-1.18 1.13 -1.68", "neighbours": "1 Mg at 2.10 Å, 1 Hf at 2.26 Å and 1 Zr at 2.27 Å", "spin_on_each_atom": {"HSE06": 0.848, "DD-PBE0": 0.825, "r²SCAN": 0.768, "PBEsol": 0.621}, "spin_in_its_sphere_in_HSE06": {"s": 0.012, "p": 0.678}, "isotropic_a_MHz": {"HSE06": -46.6, "DD-PBE0": -42.7, "r²SCAN": -92.1, "PBEsol": -24.4}, "core's_part_of_a_in_HSE06_MHz": 107, "axial_b_MHz": {"HSE06": -126, "DD-PBE0": -123, "r²SCAN": -115, "PBEsol": -91.2}, "principal_values_in_HSE06_MHz": [-298, 79.8, 78.3], "axis_of_b_in_HSE06": "0.78 0.51 0.36", "quadrupole_coupling_eQVzz/h_MHz": {"HSE06": -14.5, "DD-PBE0": -14.1, "r²SCAN": -13.0, "PBEsol": -9.76}, "η_in_HSE06": 0.04}, {"nucleus": "¹⁷O", "count": 1, "place_Å": "-3.72 0.60 -1.67", "from_the_nearest_atom_with_the_most_spin_Å": 2.6, "neighbours": "2 Hf at 2.02 to 2.21 Å and 1 Zr at 2.17 Å", "spin_on_each_atom": {"HSE06": 0.069, "DD-PBE0": 0.076, "r²SCAN": 0.09, "PBEsol": 0.114}, "spin_in_its_sphere_in_HSE06": {"s": 0.002, "p": 0.062}, "isotropic_a_MHz": {"HSE06": -13.8, "DD-PBE0": -13.1, "r²SCAN": -17.9, "PBEsol": -9.9}, "core's_part_of_a_in_HSE06_MHz": 10.2, "axial_b_MHz": {"HSE06": -12.2, "DD-PBE0": -13.2, "r²SCAN": -15.3, "PBEsol": -18.0}, "principal_values_in_HSE06_MHz": [-38.1, -1.68, -1.44], "axis_of_b_in_HSE06": "1.00 -0.05 0.00", "quadrupole_coupling_eQVzz/h_MHz": {"HSE06": 1.79, "DD-PBE0": 1.77, "r²SCAN": 1.69, "PBEsol": 1.67}, "η_in_HSE06": 0.69}, {"nucleus": "¹⁷O", "count": 1, "place_Å": "1.40 0.62 -1.70", "from_the_nearest_atom_with_the_most_spin_Å": 2.63, "neighbours": "1 Hf at 2.00 Å, 1 Zr at 2.10 Å and 1 Mg at 2.16 Å", "spin_on_each_atom": {"HSE06": 0.047, "DD-PBE0": 0.055, "r²SCAN": 0.077, "PBEsol": 0.116}, "spin_in_its_sphere_in_HSE06": {"s": 0.002, "p": 0.042}, "isotropic_a_MHz": {"HSE06": -9.88, "DD-PBE0": -9.94, "r²SCAN": -14.7, "PBEsol": -9.17}, "core's_part_of_a_in_HSE06_MHz": 6.86, "axial_b_MHz": {"HSE06": -8.38, "DD-PBE0": -9.62, "r²SCAN": -12.9, "PBEsol": -18.0}, "principal_values_in_HSE06_MHz": [-26.6, -1.64, -1.37], "axis_of_b_in_HSE06": "0.94 -0.35 -0.01", "quadrupole_coupling_eQVzz/h_MHz": {"HSE06": -1.11, "DD-PBE0": -1.06, "r²SCAN": -1.02, "PBEsol": 0.0}, "η_in_HSE06": 0.63}, {"nucleus": "¹⁷⁷Hf", "count": 1, "place_Å": "-2.96 2.30 -0.91", "from_the_nearest_atom_with_the_most_spin_Å": 2.26, "neighbours": "7 O at 2.02 to 2.26 Å", "spin_on_each_atom": {"HSE06": -0.011, "DD-PBE0": -0.011, "r²SCAN": -0.012, "PBEsol": -0.009}, "spin_in_its_sphere_in_HSE06": {"p": -0.001, "d": -0.011}, "isotropic_a_MHz": {"HSE06": -14.9, "DD-PBE0": -14.5, "r²SCAN": -14.9, "PBEsol": -12.4}, "axial_b_MHz": {"HSE06": -0.58, "DD-PBE0": -0.53, "r²SCAN": -0.47, "PBEsol": -0.33}, "principal_values_in_HSE06_MHz": [-16.1, -14.8, -13.8]}, {"nucleus": "¹⁷O", "count": 1, "place_Å": "-2.36 1.26 -4.19", "from_the_nearest_atom_with_the_most_spin_Å": 2.78, "neighbours": "2 Zr at 2.05 to 2.15 Å and 1 Hf at 2.13 Å", "spin_on_each_atom": {"HSE06": 0.02, "DD-PBE0": 0.021, "r²SCAN": 0.023, "PBEsol": 0.025}, "spin_in_its_sphere_in_HSE06": {"s": 0.001, "p": 0.019}, "isotropic_a_MHz": {"HSE06": -5.33, "DD-PBE0": -5.06, "r²SCAN": -5.9, "PBEsol": -3.91}, "core's_part_of_a_in_HSE06_MHz": 3.07, "axial_b_MHz": {"HSE06": -3.96, "DD-PBE0": -4.11, "r²SCAN": -4.33, "PBEsol": -4.33}, "principal_values_in_HSE06_MHz": [-13.3, -1.41, -1.32], "axis_of_b_in_HSE06": "0.37 0.01 0.93", "quadrupole_coupling_eQVzz/h_MHz": {"HSE06": 2.19, "DD-PBE0": 2.14, "r²SCAN": 2.03, "PBEsol": 1.88}, "η_in_HSE06": 0.7}, {"nucleus": "⁹¹Zr", "count": 1, "place_Å": "-0.58 2.27 -3.55", "from_the_nearest_atom_with_the_most_spin_Å": 2.27, "neighbours": "7 O at 2.01 to 2.27 Å", "spin_on_each_atom": {"HSE06": -0.01, "DD-PBE0": -0.01, "r²SCAN": -0.011, "PBEsol": -0.009}, "spin_in_its_sphere_in_HSE06": {"s": -0.002, "d": -0.008}, "isotropic_a_MHz": {"HSE06": 8.69, "DD-PBE0": 8.19, "r²SCAN": 7.72, "PBEsol": 6.99}, "axial_b_MHz": {"HSE06": 0.25, "DD-PBE0": 0.27, "r²SCAN": 0.3, "PBEsol": 0.35}, "principal_values_in_HSE06_MHz": [9.2, 8.47, 8.41], "axis_of_b_in_HSE06": "0.90 0.40 0.17", "quadrupole_coupling_eQVzz/h_MHz": {"HSE06": -34.9, "DD-PBE0": -34.4, "r²SCAN": -32.5, "PBEsol": -29.8}, "η_in_HSE06": 0.54}], "agreement_between_methods": {"about": "Each is against HSE06. The overlap is 1 − Σ|s − s′|/Σ(|s| + |s′|) over all atoms, and is 1 where their spins are the same. The counts and the mean are over the shells above that have a principal value of 5 MHz or more in HSE06, and the mean is of the changes' sizes, in the principal value whose axis lies nearest to that of HSE06's largest. DD-PBE0 has nearly HSE06's share of exact exchange in this host, so their agreement is little test.", "DD-PBE0": {"overlap_of_the_atoms'_spins": 0.98, "shells_with_the_same_sign_of_a": "7 of 7", "same_strongest_shell": true, "mean_change_in_the_largest_principal_value_percent": 4}, "r²SCAN": {"overlap_of_the_atoms'_spins": 0.92, "shells_with_the_same_sign_of_a": "7 of 7", "same_strongest_shell": true, "mean_change_in_the_largest_principal_value_percent": 18}, "PBEsol": {"overlap_of_the_atoms'_spins": 0.78, "shells_with_the_same_sign_of_a": "7 of 7", "same_strongest_shell": true, "mean_change_in_the_largest_principal_value_percent": 28}}, "host_crystal": {"space_group": "Pc", "primitive_cell_Å": ["0.0000 5.0511 0.0000", "-0.0077 0.0000 5.0781", "5.2654 0.0000 -0.0080"], "supercell_matrix": [[-2, 1, -1], [1, -2, -1], [-1, -2, 1]], "nearest_image_Å": 12.5}, "run_times": ["a rough start in PBEsol or PBEsol+U, an HSE06 relaxation, and the couplings in HSE06 and then in the three other methods, in VASP (144 atoms): 10,034 s on 16 vCPUs (AMD EPYC)."]}